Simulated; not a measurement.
{"formula": "FePd8Pt2", "space_group": "C2/m", "property": "plasma frequency and Fermi velocity", "method": {"name": "r²SCAN", "program": "The DFT code and BoltzTraP2 26.3.1", "known_error": "In our tests on 28 metals, its plasma frequencies missed the measured ones by 13% in the median and were mostly too high, most of all in the magnets Fe and FeSn, at 1.7 and 2.6 times the measured."}, "notes": ["BoltzTraP2 interpolated the bands from 15425 irreducible k-points. The sums over the Fermi surface are at 300 K, without spin–orbit coupling. The plasma frequency is Drude's, unscreened. All electrons are taken to have one mean free path λ, which isn't calculated. Correlations that make electrons heavier are left out.", "These are the figures of the magnetic order that is given, and can change much with that order.", "The remaining notes are on the crystal's structure and ground state.", "r²SCAN puts the magnetic metals Cr, Fe and Co too low in energy beside many of their compounds, so one that has been made can seem unstable, most of all where that element is among its competing phases.", "r²SCAN can give a metal moments that are too large, or that the real one lacks, and can choose the wrong order."], "structure": {"cell": {"a": 14.072, "b": 3.894, "c": 6.142, "beta": 104.85}, "sites": [["Fe", "2a", 0, 0, 0], ["Pd", "4i", 0.0891, 0, 0.4436], ["Pd", "4i", 0.1799, 0, 0.9083], ["Pd", "4i", 0.367, 0, 0.8252], ["Pd", "4i", 0.4557, 0, 0.2683], ["Pt", "4i", 0.2749, 0, 0.3675]], "relaxed_in": "r²SCAN", "starting_structure": "a calculated one from the Alexandria database"}, "values": {"plasma_frequency_eV": 4.58, "rms_fermi_velocity_1e5_m_per_s": 3.53, "resistivity_times_mean_free_path_1e-16_ohm_m2": 10.8, "lowest_plasma_frequency_eV": 4.38, "highest_plasma_frequency_eV": 4.81, "resistivity_times_mean_free_path_along_best_axis_1e-16_ohm_m2": 9.51, "resistivity_times_mean_free_path_along_worst_axis_1e-16_ohm_m2": 11.8, "spin_polarisation_of_current_percent": 37}, "ground_state": {"method": "r²SCAN", "program": "dft", "energy_above_hull_meV_per_atom": 18, "magnetic_order": "ferromagnetic"}, "notes_on_the_results": {"notes": ["The plasma frequency is 4.81 eV along b, 4.56 at 2° from the normal to the ab plane and 4.38 at 2° from a, with a root mean square of 4.58.", "The resistivity times λ is 9.51 × 10⁻¹⁶ Ω m² along b, 11.3 at 25° from [101] and 11.8 at 19° from [10−1], with a harmonic mean of 10.8.", "The mean plasma frequency is 3.79 eV for the majority spin and 2.58 eV for the minority spin, which add in squares. In these sums the two spins have 0.23 and 0.72 states per eV and atom, with root-mean-square velocities of 5.94 and 2.28 × 10⁵ m/s. With one relaxation time, the current's spin polarisation is 37%, in favour of the majority spin."]}, "run_times": {"this_property": ["r²SCAN single point with band energies, 82 runs (11 atoms, 600 k-points, spin-polarised): from 30 s (bands at 350 k-points) to 68 s (bands at 320 k-points) on 16 vCPUs (AMD EPYC), summing to 64 min.", "BoltzTraP2, band interpolation and Boltzmann transport, 4 runs (11 atoms): from 17 s (19 bands, 128 irreducible k-points) to 50 s (20 bands, 2,740 irreducible k-points) on 4 vCPUs, summing to 1.8 min.", "BoltzTraP2, band interpolation and Boltzmann transport, 2 runs (11 atoms, 20 bands): 3.3 min (7,352 irreducible k-points) and 14 min (15,425 irreducible k-points) on 32 vCPUs (AMD EPYC).", "Together these used 26 vCPU-hours."]}}